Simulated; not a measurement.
{"formula": "Ca3Cu2O4Br2", "space_group": "I4/mmm", "property": "altermagnetism and spin splitting", "method": {"name": "r²SCAN+U+rVV10 (U = 3 eV on Cu)", "program": "dft", "known_error": "Its classing of a given order agreed with a second analysis for all 137 antiferromagnets in our tests, so it is as sure as the calculated order and structure."}, "notes": ["The remaining notes are on the crystal's structure and ground state.", "In our tests on ten oxides and oxychlorides of divalent Cu, the gap in r²SCAN with a U missed measured ones by 0.4 eV on average, and was from 1.0 too narrow to 0.4 too wide.", "r²SCAN+U+rVV10 can choose the wrong magnetic order, or give one to a crystal that really has none."], "structure": {"cell": {"a": 3.849, "c": 23.355}, "sites": [["Ca", "2a", 0, 0, 0], ["Ca", "4e", 0, 0, 0.1326], ["Cu", "4e", 0, 0, 0.4338], ["O", "8g", 0, 0.5, 0.0676], ["Br", "4e", 0, 0, 0.3077]], "relaxed_in": "r²SCAN+U+rVV10 (U = 3 eV on Cu)", "starting_structure": "a calculated one from the Materials Project"}, "values": {"is_altermagnet": false, "largest_spin_moment_within_a_sphere_μB": 0.57}, "ground_state": {"method": "r²SCAN+U+rVV10", "program": "dft", "energy_above_hull_meV_per_atom": 0, "magnetic_order": "antiferromagnetic"}, "notes_on_the_results": {"notes": ["In the calculated order, spins are opposed in all of the Cu–Cu pairs at 3.09 Å and in all at 3.85 Å. The real crystal's pattern can be another.", "It isn't an altermagnet, since a translation takes one spin's atoms to the other's, which makes the two spins' bands the same at every k-point. None of the orders that were searched is one."]}}